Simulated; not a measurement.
{"material": "amorphous Al₀.₉Zn₀.₁O₁.₂₄N₀.₁₄ on 4H-SiC", "family": "amorphous insulators on GaN and silicon carbide", "design": {"channel": "4H-SiC", "host": "Al", "guest": "Zn", "share": 0.1, "nitrogen": 0.1}, "what": "one periodic stack of amorphous Al₀.₉Zn₀.₁O₁.₂₄N₀.₁₄ and 4H-SiC(0001), with two interfaces", "formula": "Al44Zn5C120H24N8O71Si120", "method": "Quenched from the melt with the learned potential PET-MAD, and partly relaxed in r²SCAN with the channel's inner planes held. The barriers use this stack's line-up, HSE06 edges for the channel, and dielectric-dependent PBE0 edges for the vibrating glass. The channel is two mirrored halves, whose backs are capped with hydrogen and face each other across a gap.", "check_against_measurements": {"summary": "Barriers for holes were compared with 18 photoemission values from three groups, mostly of simple oxides on GaN. A change of insulator within one group's values was 0.63 eV off, against 1.03 eV for predicting no change, but among the metal oxides alone it was hardly better than predicting no change. Barriers for electrons failed the same check (1.6 eV off, no better than no change), and oxynitrides, the interface's own dipole and the other properties are unchecked.", "properties": {"barrier for holes": {"bar": "missed, with an error in a change of 0.63 eV, where 0.5 was allowed and predicting no change gives 1.03", "least_change_taken_as_resolved": "0.65 eV"}}, "failed": {"barrier for electrons": "an error in a change of 1.63 eV, against a bar of 0.50 and 1.60 for predicting no change"}}, "known_limit": "Against 12 measured cases on GaN and SiC, ten of this method's conduction edges were within about 0.8 eV, as often high as low. MgO's was about 3 eV too low, and that of an oxide of Al and Ti 1.5 eV too high. So a change in the barrier for electrons between insulators was no better than predicting none.", "caveats": ["By our own rule, a cell is partly crystallised if its cations' strongest Bragg peak is over half a perfect crystal's. Glassy ones have 0.15 to 0.4 of it, and some lie between.", "The hybrid's gaps of these glasses can miss those of real films by about 2 eV either way. Silica's is 9.9 eV against a measured 8.9 (Afanas'ev and Stesmans, 2000), and MgO's barriers on GaN are 2.3 eV for holes and 0.1 for electrons, against a measured 1.2 and 2.8 (Supardan and colleagues, 2019)."], "against_photoemission": "This very pair wasn't compared. In the check's Al₂O₃ on 4H-SiC, the insulator's conduction edge over the channel's valence edge is 0.82 eV below one group's measured value, and the barrier for holes is 0.71 eV above one group's measured value. Nitrogen moves the valence edge, and this design may miss by another amount.", "quench_ps": 14.1, "partly_crystallised": false, "strongest_bragg_peak_of_the_cations": 0.173, "barriers_ev": {"electrons": 0.959, "holes": 1.918}, "r2scan_gap_at_one_k_point_ev": 2.611, "largest_force_left_ev_angstrom": 0.122, "structure_from_learned_potential": {"lattice_angstrom": [[9.228, 5.328, 0.0], [-9.228, 5.328, 0.0], [0.0, 0.0, 44.89]], "sites_fractional": [["Si", 0.0014, 0.5081, 0.6063], ["Si", 0.1656, 0.8364, 0.6093], ["Si", 0.0074, 0.005, 0.6119], ["Si", 0.1601, 0.3332, 0.6106], ["Si", 0.3307, 0.6711, 0.6118], ["Si", 0.3371, 0.1761, 0.6105], ["Si", 0.5029, 0.5073, 0.6107], ["Si", 0.6721, 0.8373, 0.6102], ["Si", 0.4989, 0.9998, 0.6104], ["Si", 0.6716, 0.3358, 0.6112], ["Si", 0.8374, 0.6722, 0.6122], ["Si", 0.8301, 0.1678, 0.6094], ["C", 0.1712, 0.6733, 0.5948], ["C", 0.3342, 0.0057, 0.5974], ["C", 0.1694, 0.1711, 0.5967], ["C", 0.3313, 0.5028, 0.5983], ["C", 0.501, 0.8335, 0.5973], ["C", 0.5046, 0.339, 0.5972], ["C", 0.67, 0.6707, 0.5969], ["C", 0.8386, 0.0045, 0.597], ["C", 0.6651, 0.1678, 0.5962], ["C", 0.8313, 0.5037, 0.5961], ["C", 0.0003, 0.8373, 0.5963], ["C", 0.9967, 0.3354, 0.5958], ["Si", 0.1681, 0.6682, 0.5536], ["Si", 0.3334, 0.0013, 0.5546], ["Si", 0.167, 0.167, 0.5545], ["Si", 0.3329, 0.5007, 0.5551], ["Si", 0.4998, 0.8328, 0.5547], ["Si", 0.501, 0.3342, 0.5546], ["Si", 0.6676, 0.6673, 0.5547], ["Si", 0.8345, 0.0005, 0.5546], ["Si", 0.6663, 0.167, 0.5542], ["Si", 0.832, 0.5007, 0.5542], ["Si", 0.9995, 0.8339, 0.5545], ["Si", 0.9992, 0.333, 0.5539], ["C", 0.1667, 0.5, 0.5405], ["C", 0.3333, 0.8333, 0.5405], ["C", 0.1667, 1.0, 0.5405], ["C", 0.3333, 0.3333, 0.5405], ["C", 0.5, 0.6667, 0.5405], ["C", 0.5, 0.1667, 0.5405], ["C", 0.6667, 0.5, 0.5405], ["C", 0.8333, 0.8333, 0.5405], ["C", 0.6667, 1.0, 0.5405], ["C", 0.8333, 0.3333, 0.5405], ["C", 0.0, 0.6667, 0.5405], ["C", 0.0, 0.1667, 0.5405], ["Si", 0.1667, 0.5, 0.4983], ["Si", 0.3333, 0.8333, 0.4983], ["Si", 0.1667, 1.0, 0.4983], ["Si", 0.3333, 0.3333, 0.4983], ["Si", 0.5, 0.6667, 0.4983], ["Si", 0.5, 0.1667, 0.4983], ["Si", 0.6667, 0.5, 0.4983], ["Si", 0.8333, 0.8333, 0.4983], ["Si", 0.6667, 1.0, 0.4983], ["Si", 0.8333, 0.3333, 0.4983], ["Si", 0.0, 0.6667, 0.4983], ["Si", 0.0, 0.1667, 0.4983], ["C", 0.1667, 0.6667, 0.4842], ["C", 0.3333, 0.0, 0.4842], ["C", 0.1667, 0.1667, 0.4842], ["C", 0.3333, 0.5, 0.4842], ["C", 0.5, 0.8333, 0.4842], ["C", 0.5, 0.3333, 0.4842], ["C", 0.6667, 0.6667, 0.4842], ["C", 0.8333, 0.0, 0.4842], ["C", 0.6667, 0.1667, 0.4842], ["C", 0.8333, 0.5, 0.4842], ["C", 0.0, 0.8333, 0.4842], ["C", 0.0, 0.3333, 0.4842], ["Si", 0.1667, 0.6667, 0.4422], ["Si", 0.3333, 0.0, 0.4422], ["Si", 0.1667, 0.1667, 0.4422], ["Si", 0.3333, 0.5, 0.4422], ["Si", 0.5, 0.8333, 0.4422], ["Si", 0.5, 0.3333, 0.4422], ["Si", 0.6667, 0.6667, 0.4422], ["Si", 0.8333, 0.0, 0.4422], ["Si", 0.6667, 0.1667, 0.4422], ["Si", 0.8333, 0.5, 0.4422], ["Si", 0.0, 0.8333, 0.4422], ["Si", 0.0, 0.3333, 0.4422], ["C", 1.0, 0.5, 0.4283], ["C", 0.1667, 0.8333, 0.4283], ["C", 0.0, 0.0, 0.4283], ["C", 0.1667, 0.3333, 0.4283], ["C", 0.3333, 0.6667, 0.4283], ["C", 0.3333, 0.1667, 0.4283], ["C", 0.5, 0.5, 0.4283], ["C", 0.6667, 0.8333, 0.4283], ["C", 0.5, 1.0, 0.4283], ["C", 0.6667, 0.3333, 0.4283], ["C", 0.8333, 0.6667, 0.4283], ["C", 0.8333, 0.1667, 0.4283], ["Si", 1.0, 0.5, 0.3861], ["Si", 0.1667, 0.8333, 0.3861], ["Si", 0.0, 0.0, 0.3861], ["Si", 0.1667, 0.3333, 0.3861], ["Si", 0.3333, 0.6667, 0.3861], ["Si", 0.3333, 0.1667, 0.3861], ["Si", 0.5, 0.5, 0.3861], ["Si", 0.6667, 0.8333, 0.3861], ["Si", 0.5, 1.0, 0.3861], ["Si", 0.6667, 0.3333, 0.3861], ["Si", 0.8333, 0.6667, 0.3861], ["Si", 0.8333, 0.1667, 0.3861], ["C", 0.1667, 0.6667, 0.3721], ["C", 0.3333, 0.0, 0.3721], ["C", 0.1667, 0.1667, 0.3721], ["C", 0.3333, 0.5, 0.3721], ["C", 0.5, 0.8333, 0.3721], ["C", 0.5, 0.3333, 0.3721], ["C", 0.6667, 0.6667, 0.3721], ["C", 0.8333, 0.0, 0.3721], ["C", 0.6667, 0.1667, 0.3721], ["C", 0.8333, 0.5, 0.3721], ["C", 0.0, 0.8333, 0.3721], ["C", 0.0, 0.3333, 0.3721], ["H", 0.1667, 0.6667, 0.3482], ["H", 0.3333, 0.0, 0.3482], ["H", 0.1667, 0.1667, 0.3482], ["H", 0.3333, 0.5, 0.3482], ["H", 0.5, 0.8333, 0.3482], ["H", 0.5, 0.3333, 0.3482], ["H", 0.6667, 0.6667, 0.3482], ["H", 0.8333, 0.0, 0.3482], ["H", 0.6667, 0.1667, 0.3482], ["H", 0.8333, 0.5, 0.3482], ["H", 0.0, 0.8333, 0.3482], ["H", 0.0, 0.3333, 0.3482], ["Si", 0.999, 0.504, 0.9967], ["Si", 0.171, 0.8358, 0.9986], ["Si", 0.0004, 0.0006, 0.0021], ["Si", 0.1642, 0.3388, 0.9999], ["Si", 0.3386, 0.6735, 0.9989], ["Si", 0.3327, 0.1702, 0.0005], ["Si", 0.5003, 0.5035, 0.9993], ["Si", 0.6695, 0.8349, 0.9999], ["Si", 0.5, 0.0064, 0.0013], ["Si", 0.6666, 0.3366, 0.0005], ["Si", 0.8343, 0.6724, 0.0006], ["Si", 0.834, 0.1696, 0.9998], ["C", 0.1677, 0.6681, 0.0128], ["C", 0.3328, 0.0037, 0.0146], ["C", 0.1657, 0.1712, 0.0139], ["C", 0.3331, 0.5028, 0.0133], ["C", 0.5053, 0.8403, 0.0139], ["C", 0.5003, 0.3363, 0.0136], ["C", 0.6672, 0.6691, 0.0145], ["C", 0.8338, 0.0015, 0.0139], ["C", 0.6678, 0.1711, 0.014], ["C", 0.8335, 0.5039, 0.013], ["C", 0.0032, 0.8353, 0.0139], ["C", 0.9992, 0.338, 0.0133], ["Si", 0.1667, 0.6665, 0.0551], ["Si", 0.3329, 0.0002, 0.0563], ["Si", 0.1665, 0.1678, 0.0563], ["Si", 0.3329, 0.5005, 0.0557], ["Si", 0.5009, 0.8344, 0.056], ["Si", 0.5002, 0.334, 0.056], ["Si", 0.6665, 0.667, 0.0563], ["Si", 0.8329, 1.0, 0.0562], ["Si", 0.6668, 0.1674, 0.0563], ["Si", 0.8338, 0.5007, 0.0557], ["Si", 0.0009, 0.8333, 0.0562], ["Si", 0.0003, 0.3349, 0.0557], ["C", 0.1667, 0.5, 0.07], ["C", 0.3333, 0.8333, 0.07], ["C", 0.1667, 1.0, 0.07], ["C", 0.3333, 0.3333, 0.07], ["C", 0.5, 0.6667, 0.07], ["C", 0.5, 0.1667, 0.07], ["C", 0.6667, 0.5, 0.07], ["C", 0.8333, 0.8333, 0.07], ["C", 0.6667, 1.0, 0.07], ["C", 0.8333, 0.3333, 0.07], ["C", 0.0, 0.6667, 0.07], ["C", 0.0, 0.1667, 0.07], ["Si", 0.1667, 0.5, 0.1122], ["Si", 0.3333, 0.8333, 0.1122], ["Si", 0.1667, 1.0, 0.1122], ["Si", 0.3333, 0.3333, 0.1122], ["Si", 0.5, 0.6667, 0.1122], ["Si", 0.5, 0.1667, 0.1122], ["Si", 0.6667, 0.5, 0.1122], ["Si", 0.8333, 0.8333, 0.1122], ["Si", 0.6667, 1.0, 0.1122], ["Si", 0.8333, 0.3333, 0.1122], ["Si", 0.0, 0.6667, 0.1122], ["Si", 0.0, 0.1667, 0.1122], ["C", 0.1667, 0.6667, 0.1262], ["C", 0.3333, 0.0, 0.1262], ["C", 0.1667, 0.1667, 0.1262], ["C", 0.3333, 0.5, 0.1262], ["C", 0.5, 0.8333, 0.1262], ["C", 0.5, 0.3333, 0.1262], ["C", 0.6667, 0.6667, 0.1262], ["C", 0.8333, 0.0, 0.1262], ["C", 0.6667, 0.1667, 0.1262], ["C", 0.8333, 0.5, 0.1262], ["C", 0.0, 0.8333, 0.1262], ["C", 0.0, 0.3333, 0.1262], ["Si", 0.1667, 0.6667, 0.1683], ["Si", 0.3333, 0.0, 0.1683], ["Si", 0.1667, 0.1667, 0.1683], ["Si", 0.3333, 0.5, 0.1683], ["Si", 0.5, 0.8333, 0.1683], ["Si", 0.5, 0.3333, 0.1683], ["Si", 0.6667, 0.6667, 0.1683], ["Si", 0.8333, 0.0, 0.1683], ["Si", 0.6667, 0.1667, 0.1683], ["Si", 0.8333, 0.5, 0.1683], ["Si", 0.0, 0.8333, 0.1683], ["Si", 0.0, 0.3333, 0.1683], ["C", 1.0, 0.5, 0.1822], ["C", 0.1667, 0.8333, 0.1822], ["C", 0.0, 0.0, 0.1822], ["C", 0.1667, 0.3333, 0.1822], ["C", 0.3333, 0.6667, 0.1822], ["C", 0.3333, 0.1667, 0.1822], ["C", 0.5, 0.5, 0.1822], ["C", 0.6667, 0.8333, 0.1822], ["C", 0.5, 1.0, 0.1822], ["C", 0.6667, 0.3333, 0.1822], ["C", 0.8333, 0.6667, 0.1822], ["C", 0.8333, 0.1667, 0.1822], ["Si", 1.0, 0.5, 0.2244], ["Si", 0.1667, 0.8333, 0.2244], ["Si", 0.0, 0.0, 0.2244], ["Si", 0.1667, 0.3333, 0.2244], ["Si", 0.3333, 0.6667, 0.2244], ["Si", 0.3333, 0.1667, 0.2244], ["Si", 0.5, 0.5, 0.2244], ["Si", 0.6667, 0.8333, 0.2244], ["Si", 0.5, 1.0, 0.2244], ["Si", 0.6667, 0.3333, 0.2244], ["Si", 0.8333, 0.6667, 0.2244], ["Si", 0.8333, 0.1667, 0.2244], ["C", 0.1667, 0.6667, 0.2384], ["C", 0.3333, 0.0, 0.2384], ["C", 0.1667, 0.1667, 0.2384], ["C", 0.3333, 0.5, 0.2384], ["C", 0.5, 0.8333, 0.2384], ["C", 0.5, 0.3333, 0.2384], ["C", 0.6667, 0.6667, 0.2384], ["C", 0.8333, 0.0, 0.2384], ["C", 0.6667, 0.1667, 0.2384], ["C", 0.8333, 0.5, 0.2384], ["C", 0.0, 0.8333, 0.2384], ["C", 0.0, 0.3333, 0.2384], ["H", 0.1667, 0.6667, 0.2622], ["H", 0.3333, 0.0, 0.2622], ["H", 0.1667, 0.1667, 0.2622], ["H", 0.3333, 0.5, 0.2622], ["H", 0.5, 0.8333, 0.2622], ["H", 0.5, 0.3333, 0.2622], ["H", 0.6667, 0.6667, 0.2622], ["H", 0.8333, 0.0, 0.2622], ["H", 0.6667, 0.1667, 0.2622], ["H", 0.8333, 0.5, 0.2622], ["H", 0.0, 0.8333, 0.2622], ["H", 0.0, 0.3333, 0.2622], ["O", 0.0105, 0.5315, 0.6417], ["O", 0.3765, 0.9015, 0.7194], ["O", 0.32, 0.1763, 0.9641], ["O", 0.9429, 0.152, 0.6951], ["O", 0.5434, 0.657, 0.907], ["O", 0.958, 0.11, 0.8632], ["Al", 0.5061, 0.666, 0.9453], ["Zn", 0.6871, 0.6514, 0.8247], ["O", 0.9166, 0.8175, 0.9084], ["Al", 0.93, 0.1269, 0.8228], ["Al", 0.5959, 0.5221, 0.8963], ["O", 0.4928, 0.3778, 0.7019], ["Al", 0.1653, 0.828, 0.7856], ["O", 0.4845, 0.2008, 0.8152], ["O", 0.1055, 0.2377, 0.8052], ["O", 0.2305, 0.3213, 0.695], ["Al", 0.2822, 0.7757, 0.8788], ["O", 0.4464, 0.1618, 0.9093], ["O", 0.2109, 0.6554, 0.7467], ["O", 0.0041, 0.9989, 0.9646], ["Al", 0.8499, 0.8538, 0.9417], ["O", 0.6654, 0.3373, 0.9626], ["O", 0.4025, 0.4011, 0.8995], ["Al", 0.5521, 0.0531, 0.7359], ["O", 0.2633, 0.0765, 0.701], ["O", 0.5706, 0.1578, 0.7006], ["N", 0.9806, 0.4969, 0.9585], ["O", 0.2483, 0.5416, 0.81], ["O", 0.8544, 0.0005, 0.9184], ["Al", 0.3467, 0.5378, 0.8878], ["O", 0.1923, 0.8432, 0.9626], ["Al", 0.1594, 0.1632, 0.9502], ["O", 0.3334, 0.1955, 0.857], ["O", 0.348, 0.2085, 0.6483], ["O", 0.8674, 0.4689, 0.745], ["Al", 0.841, 0.0108, 0.6665], ["Zn", 0.4995, 0.5582, 0.7822], ["Al", 0.5237, 0.3662, 0.6627], ["O", 0.3959, 0.4092, 0.8154], ["O", 0.8531, 0.6827, 0.6487], ["O", 0.8085, 0.1509, 0.6468], ["Al", 0.3969, 0.7188, 0.8207], ["O", 0.1183, 0.8848, 0.7514], ["Al", 0.1494, 0.2912, 0.7658], ["Al", 0.3799, 0.4569, 0.7153], ["O", 0.8818, 0.7198, 0.8423], ["O", 0.1982, 0.3921, 0.8641], ["O", 0.3693, 0.6876, 0.8606], ["Al", 0.8519, 0.3033, 0.7649], ["O", 0.0916, 0.7505, 0.6946], ["Al", 0.2093, 0.8986, 0.7167], ["N", 0.0157, 0.0074, 0.6514], ["Al", 0.1453, 0.6603, 0.6664], ["O", 0.3674, 0.9469, 0.858], ["Al", 0.9772, 0.7541, 0.8778], ["Al", 0.397, 0.7596, 0.736], ["O", 0.9455, 0.8883, 0.7038], ["Al", 0.5148, 0.0598, 0.8863], ["Al", 0.2312, 0.3854, 0.8262], ["Al", 0.8179, 0.1388, 0.9265], ["Zn", 0.8589, 0.4269, 0.6715], ["O", 0.5046, 0.5183, 0.9634], ["Al", 0.1908, 0.1549, 0.6733], ["O", 0.9676, 0.299, 0.9102], ["Al", 0.0097, 0.2942, 0.8722], ["N", 0.669, 0.3236, 0.6512], ["Al", 0.64, 0.1279, 0.6676], ["O", 0.1531, 0.8236, 0.6455], ["Al", 0.4821, 0.3418, 0.8374], ["Al", 0.9865, 0.0068, 0.8917], ["Al", 0.3426, 0.8426, 0.9463], ["Al", 0.3313, 0.0552, 0.8345], ["Al", 0.8224, 0.5154, 0.9453], ["O", 0.8285, 0.1639, 0.9644], ["N", 0.6679, 0.5294, 0.785], ["O", 0.6804, 0.978, 0.6925], ["N", 0.3677, 0.6986, 0.9618], ["Al", 0.5563, 0.1768, 0.9404], ["O", 0.1526, 0.1352, 0.9119], ["O", 0.1707, 0.9511, 0.8121], ["O", 0.7618, 0.0919, 0.8028], ["O", 0.7502, 0.1586, 0.7414], ["Al", 0.8342, 0.5297, 0.7804], ["O", 0.7758, 0.3455, 0.7958], ["Al", 0.0434, 0.5094, 0.7313], ["O", 0.6889, 0.8481, 0.647], ["O", 0.1292, 0.3087, 0.6461], ["Zn", 0.5554, 0.3191, 0.7793], ["O", 0.0976, 0.6948, 0.8811], ["O", 0.0214, 0.6429, 0.7903], ["O", 0.6042, 0.4959, 0.8573], ["O", 0.1489, 0.323, 0.9617], ["O", 0.8931, 0.9516, 0.8099], ["O", 0.5016, 0.9944, 0.6466], ["O", 0.4763, 0.1617, 0.7509], ["O", 0.089, 0.1355, 0.7461], ["Al", 0.991, 0.9528, 0.7408], ["Zn", 0.5159, 0.7758, 0.6737], ["Al", 0.4421, 0.201, 0.7149], ["O", 0.3175, 0.6806, 0.6495], ["Al", 0.3262, 0.2155, 0.8952], ["N", 0.5713, 0.7455, 0.8056], ["O", 0.0736, 0.9467, 0.8656], ["O", 0.2318, 0.5507, 0.9129], ["O", 0.6807, 0.8187, 0.9622], ["O", 0.4874, 0.0177, 0.9642], ["Al", 0.6997, 0.9126, 0.7844], ["Al", 0.7394, 0.2219, 0.8269], ["Al", 0.8094, 0.0511, 0.7233], ["O", 0.2993, 0.7868, 0.7976], ["O", 0.512, 0.5087, 0.6471], ["O", 0.5512, 0.8993, 0.7554], ["O", 0.3367, 0.422, 0.7534], ["O", 0.6375, 0.1633, 0.8583], ["N", 0.0481, 0.391, 0.7627], ["N", 0.0455, 0.476, 0.6921], ["Al", 0.076, 0.3285, 0.6824], ["O", 0.814, 0.9325, 0.751], ["O", 0.738, 0.5127, 0.9126], ["Al", 0.0907, 0.4408, 0.9361], ["O", 0.6557, 0.1262, 0.9162], ["Al", 0.9924, 0.8256, 0.6705], ["Al", 0.9985, 0.8985, 0.8296], ["Al", 0.1497, 0.5763, 0.7842], ["O", 0.4324, 0.6474, 0.7105], ["O", 0.8376, 0.6801, 0.9633], ["O", 0.9242, 0.296, 0.8387], ["O", 0.3943, 0.8817, 0.909]]}, "structure_after_r2scan": {"lattice_angstrom": [[9.228, 5.328, 0.0], [-9.228, 5.328, 0.0], [0.0, 0.0, 44.89]], "sites_fractional": [["Si", 0.0011, 0.5054, 0.6076], ["Si", 0.1659, 0.8377, 0.6094], ["Si", 0.0036, 0.9996, 0.6123], ["Si", 0.1593, 0.3306, 0.6111], ["Si", 0.3293, 0.6661, 0.612], ["Si", 0.3323, 0.1693, 0.611], ["Si", 0.5008, 0.5039, 0.611], ["Si", 0.6673, 0.8327, 0.6087], ["Si", 0.4947, 0.9956, 0.6095], ["Si", 0.6702, 0.3335, 0.6111], ["Si", 0.8363, 0.6692, 0.612], ["Si", 0.8283, 0.1627, 0.6098], ["C", 0.1693, 0.671, 0.5957], ["C", 0.333, 0.0035, 0.5962], ["C", 0.1664, 0.1674, 0.5971], ["C", 0.3307, 0.4993, 0.5981], ["C", 0.4974, 0.8299, 0.5966], ["C", 0.5017, 0.3353, 0.5979], ["C", 0.6676, 0.666, 0.5967], ["C", 0.8361, 0.0011, 0.5967], ["C", 0.6644, 0.1653, 0.5963], ["C", 0.8314, 0.501, 0.5965], ["C", 0.9981, 0.8338, 0.5959], ["C", 0.9949, 0.3326, 0.5963], ["Si", 0.1678, 0.6679, 0.5541], ["Si", 0.333, 0.0009, 0.5543], ["Si", 0.1664, 0.1662, 0.5548], ["Si", 0.3329, 0.5, 0.5551], ["Si", 0.4987, 0.8319, 0.5545], ["Si", 0.5004, 0.3335, 0.5549], ["Si", 0.6672, 0.6662, 0.5545], ["Si", 0.8346, 0.0004, 0.5545], ["Si", 0.6665, 0.1668, 0.5543], ["Si", 0.8323, 0.5002, 0.5544], ["Si", 0.9991, 0.8333, 0.5545], ["Si", 0.9986, 0.3325, 0.5543], ["C", 0.1667, 0.5, 0.5405], ["C", 0.3333, 0.8333, 0.5405], ["C", 0.1667, 1.0, 0.5405], ["C", 0.3333, 0.3333, 0.5405], ["C", 0.5, 0.6667, 0.5405], ["C", 0.5, 0.1667, 0.5405], ["C", 0.6667, 0.5, 0.5405], ["C", 0.8333, 0.8333, 0.5405], ["C", 0.6667, 1.0, 0.5405], ["C", 0.8333, 0.3333, 0.5405], ["C", 0.0, 0.6667, 0.5405], ["C", 0.0, 0.1667, 0.5405], ["Si", 0.1667, 0.5, 0.4983], ["Si", 0.3333, 0.8333, 0.4983], ["Si", 0.1667, 1.0, 0.4983], ["Si", 0.3333, 0.3333, 0.4983], ["Si", 0.5, 0.6667, 0.4983], ["Si", 0.5, 0.1667, 0.4983], ["Si", 0.6667, 0.5, 0.4983], ["Si", 0.8333, 0.8333, 0.4983], ["Si", 0.6667, 1.0, 0.4983], ["Si", 0.8333, 0.3333, 0.4983], ["Si", 0.0, 0.6667, 0.4983], ["Si", 0.0, 0.1667, 0.4983], ["C", 0.1667, 0.6667, 0.4842], ["C", 0.3333, 0.0, 0.4842], ["C", 0.1667, 0.1667, 0.4842], ["C", 0.3333, 0.5, 0.4842], ["C", 0.5, 0.8333, 0.4842], ["C", 0.5, 0.3333, 0.4842], ["C", 0.6667, 0.6667, 0.4842], ["C", 0.8333, 0.0, 0.4842], ["C", 0.6667, 0.1667, 0.4842], ["C", 0.8333, 0.5, 0.4842], ["C", 0.0, 0.8333, 0.4842], ["C", 0.0, 0.3333, 0.4842], ["Si", 0.1667, 0.6667, 0.4422], ["Si", 0.3333, 0.0, 0.4422], ["Si", 0.1667, 0.1667, 0.4422], ["Si", 0.3333, 0.5, 0.4422], ["Si", 0.5, 0.8333, 0.4422], ["Si", 0.5, 0.3333, 0.4422], ["Si", 0.6667, 0.6667, 0.4422], ["Si", 0.8333, 0.0, 0.4422], ["Si", 0.6667, 0.1667, 0.4422], ["Si", 0.8333, 0.5, 0.4422], ["Si", 0.0, 0.8333, 0.4422], ["Si", 0.0, 0.3333, 0.4422], ["C", 1.0, 0.5, 0.4283], ["C", 0.1667, 0.8333, 0.4283], ["C", 0.0, 0.0, 0.4283], ["C", 0.1667, 0.3333, 0.4283], ["C", 0.3333, 0.6667, 0.4283], ["C", 0.3333, 0.1667, 0.4283], ["C", 0.5, 0.5, 0.4283], ["C", 0.6667, 0.8333, 0.4283], ["C", 0.5, 1.0, 0.4283], ["C", 0.6667, 0.3333, 0.4283], ["C", 0.8333, 0.6667, 0.4283], ["C", 0.8333, 0.1667, 0.4283], ["Si", 1.0, 0.5, 0.3861], ["Si", 0.1667, 0.8333, 0.3861], ["Si", 0.0, 0.0, 0.3861], ["Si", 0.1667, 0.3333, 0.3861], ["Si", 0.3333, 0.6667, 0.3861], ["Si", 0.3333, 0.1667, 0.3861], ["Si", 0.5, 0.5, 0.3861], ["Si", 0.6667, 0.8333, 0.3861], ["Si", 0.5, 1.0, 0.3861], ["Si", 0.6667, 0.3333, 0.3861], ["Si", 0.8333, 0.6667, 0.3861], ["Si", 0.8333, 0.1667, 0.3861], ["C", 0.1667, 0.6667, 0.3721], ["C", 0.3333, 0.0, 0.3721], ["C", 0.1667, 0.1667, 0.3721], ["C", 0.3333, 0.5, 0.3721], ["C", 0.5, 0.8333, 0.3721], ["C", 0.5, 0.3333, 0.3721], ["C", 0.6667, 0.6667, 0.3721], ["C", 0.8333, 0.0, 0.3721], ["C", 0.6667, 0.1667, 0.3721], ["C", 0.8333, 0.5, 0.3721], ["C", 0.0, 0.8333, 0.3721], ["C", 0.0, 0.3333, 0.3721], ["H", 0.1667, 0.6667, 0.3482], ["H", 0.3333, 0.0, 0.3482], ["H", 0.1667, 0.1667, 0.3482], ["H", 0.3333, 0.5, 0.3482], ["H", 0.5, 0.8333, 0.3482], ["H", 0.5, 0.3333, 0.3482], ["H", 0.6667, 0.6667, 0.3482], ["H", 0.8333, 0.0, 0.3482], ["H", 0.6667, 0.1667, 0.3482], ["H", 0.8333, 0.5, 0.3482], ["H", 0.0, 0.8333, 0.3482], ["H", 0.0, 0.3333, 0.3482], ["Si", 0.0002, 0.499, 0.9968], ["Si", 0.1712, 0.8317, 0.9987], ["Si", 0.9994, 0.9956, 0.0023], ["Si", 0.164, 0.333, 0.0001], ["Si", 0.3384, 0.6682, 0.9991], ["Si", 0.3325, 0.1658, 0.0006], ["Si", 0.4999, 0.4987, 0.9996], ["Si", 0.6687, 0.8299, 0.9999], ["Si", 0.4999, 0.0018, 0.0015], ["Si", 0.6659, 0.3312, 0.0004], ["Si", 0.8333, 0.6667, 0.001], ["Si", 0.8336, 0.1643, 0.9998], ["C", 0.1675, 0.6641, 0.013], ["C", 0.333, 0.0002, 0.0146], ["C", 0.1652, 0.1663, 0.0141], ["C", 0.3325, 0.4978, 0.0135], ["C", 0.5048, 0.8362, 0.014], ["C", 0.5004, 0.3322, 0.0136], ["C", 0.6667, 0.6649, 0.0147], ["C", 0.8332, 0.9972, 0.014], ["C", 0.6679, 0.1669, 0.014], ["C", 0.8334, 0.499, 0.0129], ["C", 0.0026, 0.8308, 0.014], ["C", 0.9992, 0.3332, 0.0134], ["Si", 0.1666, 0.6657, 0.0552], ["Si", 0.3329, 0.9997, 0.0562], ["Si", 0.1663, 0.1669, 0.0563], ["Si", 0.3326, 0.4996, 0.0557], ["Si", 0.5011, 0.8339, 0.056], ["Si", 0.5001, 0.3332, 0.0559], ["Si", 0.6664, 0.6663, 0.0563], ["Si", 0.8326, 0.9992, 0.0562], ["Si", 0.6668, 0.1667, 0.0562], ["Si", 0.8336, 0.4998, 0.0556], ["Si", 0.0008, 0.8325, 0.0561], ["Si", 0.0003, 0.3341, 0.0556], ["C", 0.1667, 0.5, 0.07], ["C", 0.3333, 0.8333, 0.07], ["C", 0.1667, 1.0, 0.07], ["C", 0.3333, 0.3333, 0.07], ["C", 0.5, 0.6667, 0.07], ["C", 0.5, 0.1667, 0.07], ["C", 0.6667, 0.5, 0.07], ["C", 0.8333, 0.8333, 0.07], ["C", 0.6667, 1.0, 0.07], ["C", 0.8333, 0.3333, 0.07], ["C", 0.0, 0.6667, 0.07], ["C", 0.0, 0.1667, 0.07], ["Si", 0.1667, 0.5, 0.1122], ["Si", 0.3333, 0.8333, 0.1122], ["Si", 0.1667, 1.0, 0.1122], ["Si", 0.3333, 0.3333, 0.1122], ["Si", 0.5, 0.6667, 0.1122], ["Si", 0.5, 0.1667, 0.1122], ["Si", 0.6667, 0.5, 0.1122], ["Si", 0.8333, 0.8333, 0.1122], ["Si", 0.6667, 1.0, 0.1122], ["Si", 0.8333, 0.3333, 0.1122], ["Si", 0.0, 0.6667, 0.1122], ["Si", 0.0, 0.1667, 0.1122], ["C", 0.1667, 0.6667, 0.1262], ["C", 0.3333, 0.0, 0.1262], ["C", 0.1667, 0.1667, 0.1262], ["C", 0.3333, 0.5, 0.1262], ["C", 0.5, 0.8333, 0.1262], ["C", 0.5, 0.3333, 0.1262], ["C", 0.6667, 0.6667, 0.1262], ["C", 0.8333, 0.0, 0.1262], ["C", 0.6667, 0.1667, 0.1262], ["C", 0.8333, 0.5, 0.1262], ["C", 0.0, 0.8333, 0.1262], ["C", 0.0, 0.3333, 0.1262], ["Si", 0.1667, 0.6667, 0.1683], ["Si", 0.3333, 0.0, 0.1683], ["Si", 0.1667, 0.1667, 0.1683], ["Si", 0.3333, 0.5, 0.1683], ["Si", 0.5, 0.8333, 0.1683], ["Si", 0.5, 0.3333, 0.1683], ["Si", 0.6667, 0.6667, 0.1683], ["Si", 0.8333, 0.0, 0.1683], ["Si", 0.6667, 0.1667, 0.1683], ["Si", 0.8333, 0.5, 0.1683], ["Si", 0.0, 0.8333, 0.1683], ["Si", 0.0, 0.3333, 0.1683], ["C", 1.0, 0.5, 0.1822], ["C", 0.1667, 0.8333, 0.1822], ["C", 0.0, 0.0, 0.1822], ["C", 0.1667, 0.3333, 0.1822], ["C", 0.3333, 0.6667, 0.1822], ["C", 0.3333, 0.1667, 0.1822], ["C", 0.5, 0.5, 0.1822], ["C", 0.6667, 0.8333, 0.1822], ["C", 0.5, 1.0, 0.1822], ["C", 0.6667, 0.3333, 0.1822], ["C", 0.8333, 0.6667, 0.1822], ["C", 0.8333, 0.1667, 0.1822], ["Si", 1.0, 0.5, 0.2244], ["Si", 0.1667, 0.8333, 0.2244], ["Si", 0.0, 0.0, 0.2244], ["Si", 0.1667, 0.3333, 0.2244], ["Si", 0.3333, 0.6667, 0.2244], ["Si", 0.3333, 0.1667, 0.2244], ["Si", 0.5, 0.5, 0.2244], ["Si", 0.6667, 0.8333, 0.2244], ["Si", 0.5, 1.0, 0.2244], ["Si", 0.6667, 0.3333, 0.2244], ["Si", 0.8333, 0.6667, 0.2244], ["Si", 0.8333, 0.1667, 0.2244], ["C", 0.1667, 0.6667, 0.2384], ["C", 0.3333, 0.0, 0.2384], ["C", 0.1667, 0.1667, 0.2384], ["C", 0.3333, 0.5, 0.2384], ["C", 0.5, 0.8333, 0.2384], ["C", 0.5, 0.3333, 0.2384], ["C", 0.6667, 0.6667, 0.2384], ["C", 0.8333, 0.0, 0.2384], ["C", 0.6667, 0.1667, 0.2384], ["C", 0.8333, 0.5, 0.2384], ["C", 0.0, 0.8333, 0.2384], ["C", 0.0, 0.3333, 0.2384], ["H", 0.1667, 0.6667, 0.2622], ["H", 0.3333, 0.0, 0.2622], ["H", 0.1667, 0.1667, 0.2622], ["H", 0.3333, 0.5, 0.2622], ["H", 0.5, 0.8333, 0.2622], ["H", 0.5, 0.3333, 0.2622], ["H", 0.6667, 0.6667, 0.2622], ["H", 0.8333, 0.0, 0.2622], ["H", 0.6667, 0.1667, 0.2622], ["H", 0.8333, 0.5, 0.2622], ["H", 0.0, 0.8333, 0.2622], ["H", 0.0, 0.3333, 0.2622], ["O", 0.0099, 0.5288, 0.6433], ["O", 0.3847, 0.8679, 0.7206], ["O", 0.3184, 0.1695, 0.9644], ["O", 0.9329, 0.1178, 0.6966], ["O", 0.5457, 0.6377, 0.9071], ["O", 0.9634, 0.0866, 0.8641], ["Al", 0.5041, 0.6556, 0.945], ["Zn", 0.6881, 0.6125, 0.8257], ["O", 0.9195, 0.8009, 0.91], ["Al", 0.9386, 0.099, 0.824], ["Al", 0.5983, 0.5015, 0.8969], ["O", 0.4965, 0.3512, 0.7024], ["Al", 0.1717, 0.7937, 0.7863], ["O", 0.4732, 0.1649, 0.8157], ["O", 0.1144, 0.2071, 0.8075], ["O", 0.2219, 0.2746, 0.696], ["Al", 0.2834, 0.7493, 0.8801], ["O", 0.4501, 0.1425, 0.9094], ["O", 0.2163, 0.6136, 0.7467], ["O", 0.003, 0.9911, 0.965], ["Al", 0.8495, 0.8409, 0.9425], ["O", 0.6671, 0.3293, 0.9624], ["O", 0.4058, 0.3804, 0.9009], ["Al", 0.5605, 0.0131, 0.7363], ["O", 0.3008, 0.0552, 0.7008], ["O", 0.5978, 0.1313, 0.7005], ["N", 0.9837, 0.4888, 0.9585], ["O", 0.2538, 0.5111, 0.8109], ["O", 0.8564, 0.9848, 0.9184], ["Al", 0.3502, 0.5163, 0.8885], ["O", 0.1938, 0.8368, 0.9628], ["Al", 0.1583, 0.1537, 0.9502], ["O", 0.3295, 0.1685, 0.858], ["O", 0.3406, 0.1927, 0.6487], ["O", 0.8679, 0.4257, 0.7457], ["Al", 0.8297, 0.9857, 0.6664], ["Zn", 0.5092, 0.5288, 0.7823], ["Al", 0.5108, 0.3507, 0.6623], ["O", 0.4028, 0.3842, 0.8165], ["O", 0.8526, 0.6758, 0.6486], ["O", 0.7998, 0.1371, 0.6479], ["Al", 0.404, 0.6895, 0.8209], ["O", 0.1328, 0.8502, 0.7516], ["Al", 0.1618, 0.264, 0.7685], ["Al", 0.372, 0.4123, 0.7163], ["O", 0.8803, 0.6856, 0.8449], ["O", 0.2033, 0.3683, 0.8654], ["O", 0.3717, 0.6634, 0.861], ["Al", 0.853, 0.2568, 0.7669], ["O", 0.1071, 0.7195, 0.692], ["Al", 0.218, 0.8702, 0.7149], ["N", 0.0055, 0.9939, 0.6515], ["Al", 0.1512, 0.6085, 0.6699], ["O", 0.3627, 0.9207, 0.8595], ["Al", 0.974, 0.7248, 0.8805], ["Al", 0.4023, 0.7215, 0.7355], ["O", 0.0347, 0.9085, 0.7028], ["Al", 0.515, 0.0341, 0.8867], ["Al", 0.2387, 0.3579, 0.8279], ["Al", 0.8216, 0.1236, 0.9267], ["Zn", 0.8607, 0.4113, 0.6726], ["O", 0.5033, 0.5104, 0.9638], ["Al", 0.1815, 0.0981, 0.6789], ["O", 0.9713, 0.2836, 0.9104], ["Al", 0.015, 0.2709, 0.8729], ["N", 0.6666, 0.3212, 0.6513], ["Al", 0.6351, 0.1349, 0.6629], ["O", 0.1621, 0.8496, 0.645], ["Al", 0.4818, 0.3092, 0.838], ["Al", 0.9902, 0.984, 0.8924], ["Al", 0.3436, 0.8343, 0.9468], ["Al", 0.322, 0.0238, 0.8358], ["Al", 0.8274, 0.5079, 0.9458], ["O", 0.8276, 0.1542, 0.9644], ["N", 0.6743, 0.4954, 0.7863], ["O", 0.6966, 0.892, 0.6964], ["N", 0.3673, 0.6898, 0.9621], ["Al", 0.5651, 0.1663, 0.94], ["O", 0.1539, 0.1172, 0.9123], ["O", 0.166, 0.9117, 0.8129], ["O", 0.7755, 0.0648, 0.8023], ["O", 0.7556, 0.1127, 0.7428], ["Al", 0.8385, 0.4917, 0.7805], ["O", 0.7752, 0.3074, 0.7965], ["Al", 0.0435, 0.4662, 0.7327], ["O", 0.6803, 0.8368, 0.6448], ["O", 0.1302, 0.3181, 0.6462], ["Zn", 0.5608, 0.2831, 0.7806], ["O", 0.0989, 0.6708, 0.8843], ["O", 0.0267, 0.6076, 0.7903], ["O", 0.6036, 0.4599, 0.8587], ["O", 0.1475, 0.3134, 0.9619], ["O", 0.8937, 0.9187, 0.8117], ["O", 0.4944, 0.9937, 0.6454], ["O", 0.4981, 0.1337, 0.7508], ["O", 0.1251, 0.113, 0.7496], ["Al", 0.0247, 0.9352, 0.7426], ["Zn", 0.5364, 0.7134, 0.6747], ["Al", 0.4722, 0.1804, 0.7149], ["O", 0.317, 0.6622, 0.6494], ["Al", 0.3279, 0.1949, 0.8961], ["N", 0.5795, 0.7128, 0.8068], ["O", 0.0734, 0.9174, 0.8665], ["O", 0.2376, 0.5335, 0.9134], ["O", 0.6799, 0.8105, 0.9623], ["O", 0.4884, 0.0103, 0.9643], ["Al", 0.7191, 0.877, 0.7862], ["Al", 0.7467, 0.1894, 0.8276], ["Al", 0.8096, 0.0006, 0.7249], ["O", 0.3066, 0.7555, 0.7978], ["O", 0.5103, 0.5043, 0.6482], ["O", 0.5635, 0.8562, 0.7545], ["O", 0.3439, 0.3961, 0.7549], ["O", 0.6378, 0.1244, 0.8578], ["N", 0.0507, 0.3523, 0.7643], ["N", 0.0426, 0.4365, 0.6932], ["Al", 0.0705, 0.2875, 0.6828], ["O", 0.8431, 0.8996, 0.7523], ["O", 0.7485, 0.5032, 0.9122], ["Al", 0.0917, 0.4298, 0.9361], ["O", 0.6597, 0.1104, 0.9162], ["Al", 0.0093, 0.8089, 0.6676], ["Al", 0.9966, 0.8605, 0.8309], ["Al", 0.156, 0.5419, 0.7844], ["O", 0.425, 0.6004, 0.7097], ["O", 0.8365, 0.6707, 0.9637], ["O", 0.9303, 0.2697, 0.8393], ["O", 0.3993, 0.8615, 0.9097]]}, "definitions": "The barrier for holes is the channel's valence edge less the insulator's, and that for electrons is the insulator's conduction edge less the channel's. By our own rule, the glass's valence edge passes over one filled level for every 20 anions, which in oxides usually puts it 0.2 to 0.7 eV under the highest, and with nitrogen can put it further. Its conduction edge passes over up to as many empty levels that are spread over fewer than ten atoms.", "run_times": ["r²SCAN and HSE06 on the channel's crystal (8 atoms): 8 s on 16 vCPUs (Intel Xeon).", "melt, quench and vibrations of the glass with PET-MAD, 6 runs (124 atoms): 5,205 to 5,623 s each on 4 vCPUs (AMD EPYC).", "r²SCAN relaxation of the glass in the DFT code, 6 runs (124 atoms): 163 to 398 s each on 16 vCPUs (Intel Xeon).", "levels of the glass in the DFT code, once with HSE06 and twice with dielectric-dependent PBE0, 6 runs (124 atoms): 211 to 761 s each on 16 vCPUs (Intel Xeon).", "melt and quench of the insulator on the channel with PET-MAD, 10 runs (296 atoms): 1,237 to 4,308 s each on 16 vCPUs (AMD EPYC).", "r²SCAN relaxation of the stack in the DFT code, 10 runs (392 atoms): 179 to 520 s each on 16 vCPUs (Intel Xeon)."]}